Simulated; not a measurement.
{"material": "Lu5Pb3", "space_group": "P6_3/mcm (193)", "method": "Plane-wave PAW DFT in our DFT code, on a perfect, fully ordered crystal, which may really be disordered, or stable only at another pressure or temperature. The main method, r²SCAN, relaxed it at 0 K within its space group, and searched its primitive cell for a lower electronic or magnetic state. Its Fermi surface is in r²SCAN, PBEsol, LAK (the meta-GGA of Lebeda, Aschebrock and Kümmel), HSE06 and r²SCAN with spin–orbit coupling, all from that structure and any moments, with no further search. Spin–orbit coupling is left out unless it's named. The interpolated bands were cut into sheets at a row of energies, for a thermal mean at 295 K, and Chambers's formula was summed over the electrons' semiclassical orbits on them, without magnetic breakdown. Except in any section on phonons, the scattering isn't calculated. Every state is assumed to have either the same mean free path λ or the same relaxation time, whose size then cancels from the weak-field Hall coefficient. In r²SCAN, PBEsol, LAK, HSE06 and r²SCAN with spin–orbit coupling the sheets are the program's coarser ones, since the run with the usual ones failed. The Hall tensors for assumed scattering in r²SCAN, PBEsol, LAK, HSE06 and r²SCAN with spin–orbit coupling, at 295 K, and any bands' parts of them, come instead from further runs, in which our own code summed the weak-field limit of Chambers's formula over the sheets' triangles, with no orbits. Those sheets were cut at the usual accuracy. In r²SCAN that sum took a denser row of energies, since its terms change sharply with energy.", "definitions": "The Hall tensor R is that of E = (R B) × J, and is negative for electrons. Its mean is a third of its trace. The Hall density is 1/|eR|, from that mean, and counts the carriers only for a single round pocket. ρλ is the resistivity times an equal path, and its mean is that of the mean conductivity. The Hall mobility is the size of the mean R over the mean resistivity, so in an anisotropic metal it mixes directions. It's left out where the anisotropy is extreme, or puts it above the mobility for every choice of axes. The ballistic conductance is per area of the named plane. x lies along a, y in the plane of a and b, and z at right angles to both.", "tests": "Our tests, as shares of a Hall tensor's largest component (or of 0.5e-10 m³/C, if that is more), for assumed scattering: in the main method, finer meshes and sheets moved about 4,000 metals' tensors at 0 K by a median 0.3%, about one in 100 by over 10%, and the worst by 56%. Our own sum over the triangles stands in for the orbits where the usual sheets failed, where ρλ differs over tenfold between directions, or where the tensors at 0 and 295 K lie very far apart. In PBEsol, VASP with BoltzTraP2 repeated 131 cells of up to 8 atoms within a median 2.5% for equal paths and 5% for equal times, though a tenth were over about 20% off, and the worst 73%. The finer settings moved the mean transverse magnetoresistance at 100 T nm by a median 0.3% of itself and up to 20%, where it's over 0.001%. HSE06's k-mesh is twice as coarse as the others', and neither it nor the phonons' meshes were tested.", "lab_check": "Our Hall coefficients missed their lab check, which was fixed beforehand for equal paths. In 15 nonmagnetic compounds at room temperature, two of them silicides and none an aluminide, the main method's differed from the measured ones by a median 59%, with one sign wrong, and 5 of 14 elements' signs were wrong too. For equal times the compounds' differed by 57%, with no sign wrong. With the phonons' own scattering they differed by 39%, with no sign wrong, in the 14 that gave a value. Most of the measurements are of films or were read off figures, and three doubtful ones were left out. Other studies of three of our worst misses, which we looked for only afterwards, differ from those used by up to tenfold and lie nearer to ours, so these figures may overstate our errors up to twofold.", "series": ["Crystals in P6_3/mcm with 6 Pb and 4+6 X in the primitive cell: Hall coefficients", "Crystals in P6_3/mcm with 4+6 Lu and 6 X in the primitive cell: Hall coefficients"], "doubts": ["Some of these results are doubtful; see the notes after them."], "with_the_phonons'_scattering": "Its phonons weren't calculated, so its stability is unchecked too.", "Hall_coefficient_at_295_K_for_assumed_scattering_1e-10_m3_C": {"r²SCAN": {"equal_mean_free_paths": {"field along a": -8.75, "field along c": 1.77, "mean": -5.24}, "equal_relaxation_times": {"field along a": -18.1, "field along c": 1.78, "mean": -11.5}}, "PBEsol": {"equal_mean_free_paths": {"field along a": -9.0, "field along c": -5.81, "mean": -7.94}, "equal_relaxation_times": {"field along a": -22.2, "field along c": -9.91, "mean": -18.1}}, "LAK": {"equal_mean_free_paths": {"field along a": -8.4, "field along c": 1.58, "mean": -5.07}, "equal_relaxation_times": {"field along a": -16.3, "field along c": 2.64, "mean": -9.96}}, "HSE06": {"equal_mean_free_paths": {"field along a": -8.39, "field along c": -1.24, "mean": -6.0}, "equal_relaxation_times": {"field along a": -17.1, "field along c": -2.31, "mean": -12.2}}, "r²SCAN with spin–orbit coupling": {"equal_mean_free_paths": {"field along a": -13.7, "field along c": -6.07, "mean": -11.1}, "equal_relaxation_times": {"field along a": -26.8, "field along c": -4.05, "mean": -19.2}}}, "its_mean_for_equal_paths": {"sign": "All 5 methods with a value have it negative, though they share that assumption.", "range_across_methods_1e-10_m3_C": 6.03, "as_percent_of_their_mean_size": 85.0}, "from_that_mean": {"r²SCAN": {"sign": "as of electrons", "Hall_density_1e22_per_cm3": 1.19, "Hall_density_per_atom": 0.322, "Hall_mobility_for_each_nm_of_path_cm2_V_s": 1.26}, "PBEsol": {"sign": "as of electrons", "Hall_density_1e22_per_cm3": 0.786, "Hall_density_per_atom": 0.212, "Hall_mobility_for_each_nm_of_path_cm2_V_s": 1.97}, "LAK": {"sign": "as of electrons", "Hall_density_1e22_per_cm3": 1.23, "Hall_density_per_atom": 0.333, "Hall_mobility_for_each_nm_of_path_cm2_V_s": 1.24}, "HSE06": {"sign": "as of electrons", "Hall_density_1e22_per_cm3": 1.04, "Hall_density_per_atom": 0.281, "Hall_mobility_for_each_nm_of_path_cm2_V_s": 1.44}, "r²SCAN with spin–orbit coupling": {"sign": "as of electrons", "Hall_density_1e22_per_cm3": 0.56, "Hall_density_per_atom": 0.151, "Hall_mobility_for_each_nm_of_path_cm2_V_s": 2.49}}, "by_band_in_r²SCAN_for_equal_paths": {"about": "The bands near the Fermi level, upwards in energy, but for those with next to no part. Two that a screw axis sticks together on a face of the zone count as one.", "bands": [{"percent_of_the_conductivity": 90.8, "part_of_the_mean_Hall_coefficient_1e-10_m3_C": -2.11}, {"percent_of_the_conductivity": 9.2, "part_of_the_mean_Hall_coefficient_1e-10_m3_C": -3.13}]}, "magnetoresistance": {"about": "The rise of the resistivity in a field, in % and to no finer than 0.001, for equal paths. It depends only on the field times the path. A mean is over fields and currents along x, y and z. These values have no lab check.", "transverse_mean": {"r²SCAN": {"100 T nm": 2.8, "1000 T nm": 64.0}, "PBEsol": {"100 T nm": 3.0, "1000 T nm": 60.0}, "LAK": {"100 T nm": 3.2, "1000 T nm": 66.0}, "HSE06": {"100 T nm": 2.9, "1000 T nm": 63.0}, "r²SCAN with spin–orbit coupling": {"100 T nm": 2.2, "1000 T nm": 56.0}}, "longitudinal_mean": {"r²SCAN": {"100 T nm": 1.2, "1000 T nm": 22.0}, "PBEsol": {"100 T nm": 1.3, "1000 T nm": 20.0}, "LAK": {"100 T nm": 1.3, "1000 T nm": 22.0}, "HSE06": {"100 T nm": 1.2, "1000 T nm": 22.0}, "r²SCAN with spin–orbit coupling": {"100 T nm": 1.0, "1000 T nm": 21.0}}, "in_r²SCAN_at_100_T_nm": {"field along x": {"current along x": 1.6, "current along y": 3.5, "current along z": 1.2}, "field along y": {"current along x": 3.6, "current along y": 1.6, "current along z": 1.3}, "field along z": {"current along x": 3.6, "current along y": 3.6, "current along z": 0.34}}}, "Fermi_surface": {"r²SCAN": {"rho_lambda_1e-16_ohm_m2": {"along a": 50.4, "along c": 30.8, "mean": 41.5}, "mean_speed_1e5_m_s": 2.93, "ballistic_conductance_1e15_S_m2": {"(0001)": 0.214, "(10-10)": 0.155, "(11-20)": 0.158, "(10-11)": 0.197}}, "PBEsol": {"rho_lambda_1e-16_ohm_m2": {"along a": 48.0, "along c": 30.3, "mean": 40.2}, "mean_speed_1e5_m_s": 2.91, "ballistic_conductance_1e15_S_m2": {"(0001)": 0.219, "(10-10)": 0.162, "(11-20)": 0.165, "(10-11)": 0.202}}, "LAK": {"rho_lambda_1e-16_ohm_m2": {"along a": 48.7, "along c": 31.0, "mean": 40.9}, "mean_speed_1e5_m_s": 3.06, "ballistic_conductance_1e15_S_m2": {"(0001)": 0.212, "(10-10)": 0.159, "(11-20)": 0.161, "(10-11)": 0.199}}, "HSE06": {"rho_lambda_1e-16_ohm_m2": {"along a": 50.2, "along c": 30.9, "mean": 41.6}, "mean_speed_1e5_m_s": 3.4, "ballistic_conductance_1e15_S_m2": {"(0001)": 0.214, "(10-10)": 0.156, "(11-20)": 0.159, "(10-11)": 0.196}}, "r²SCAN with spin–orbit coupling": {"rho_lambda_1e-16_ohm_m2": {"along a": 57.2, "along c": 31.3, "mean": 44.8}, "mean_speed_1e5_m_s": 2.65, "ballistic_conductance_1e15_S_m2": {"(0001)": 0.207, "(10-10)": 0.139, "(11-20)": 0.142, "(10-11)": 0.186}}}, "at_0_K": {"Hall_coefficient_1e-10_m3_C": {"r²SCAN": {"equal_mean_free_paths": {"field along a": -7.55, "field along c": 11.0, "mean": -1.36}, "equal_relaxation_times": {"field along a": -16.8, "field along c": 9.65, "mean": -8.0}}, "PBEsol": {"equal_mean_free_paths": {"field along a": -7.03, "field along c": 6.6, "mean": -2.48}, "equal_relaxation_times": {"field along a": -21.5, "field along c": 4.44, "mean": -12.8}}, "LAK": {"equal_mean_free_paths": {"field along a": -7.94, "field along c": 10.3, "mean": -1.85}, "equal_relaxation_times": {"field along a": -15.4, "field along c": 9.15, "mean": -7.19}}, "HSE06": {"equal_mean_free_paths": {"field along a": -7.78, "field along c": 5.69, "mean": -3.29}, "equal_relaxation_times": {"field along a": -16.2, "field along c": 4.6, "mean": -9.27}}, "r²SCAN with spin–orbit coupling": {"equal_mean_free_paths": {"field along a": -8.94, "field along c": 0.679, "mean": -5.74}, "equal_relaxation_times": {"field along a": -25.4, "field along c": 0.784, "mean": -16.7}}}, "largest_change_of_a_component_with_finer_meshes_and_sheets_in_r²SCAN": {"equal_mean_free_paths": {"1e-10_m3_C": 0.03, "percent_of_the_largest_component": 0.3}, "equal_relaxation_times": {"1e-10_m3_C": 0.085, "percent_of_the_largest_component": 0.5}}}, "copper_calculated_likewise": {"Hall_coefficient_at_295_K_1e-10_m3_C": {"with_the_phonons'_scattering": {"r²SCAN": -0.399, "PBEsol": -0.389, "RPBE": -0.477}, "equal_mean_free_paths": {"r²SCAN": -0.357, "PBEsol": -0.358, "LAK": -0.35, "HSE06": -0.375}, "equal_relaxation_times": {"r²SCAN": -0.452, "PBEsol": -0.453, "LAK": -0.444, "HSE06": -0.472}}, "transverse_magnetoresistance_at_100_T_nm_percent": {"r²SCAN": 0.027, "PBEsol": 0.027, "LAK": 0.027, "HSE06": 0.028}}, "structure_in_r²SCAN": {"conventional_cell": {"lengths_A": [8.804, 8.804, 6.4416], "angles_deg": [90.0, 90.0, 120.0]}, "primitive_vectors_A": [[8.804, 0.0, 0.0], [-4.402, 7.6245, 0.0], [0.0, 0.0, 6.4416]], "fractional_sites": [["Lu", 0.3333, 0.6667, 0.0], ["Lu", 0.6667, 0.3333, 0.5], ["Lu", 0.6667, 0.3333, 0.0], ["Lu", 0.3333, 0.6667, 0.5], ["Lu", 0.2359, 0.0, 0.25], ["Lu", 0.0, 0.2359, 0.25], ["Lu", 0.7641, 0.7641, 0.25], ["Lu", 0.7641, 0.0, 0.75], ["Lu", 0.0, 0.7641, 0.75], ["Lu", 0.2359, 0.2359, 0.75], ["Pb", 0.606, 0.0, 0.25], ["Pb", 0.0, 0.606, 0.25], ["Pb", 0.394, 0.394, 0.25], ["Pb", 0.394, 0.0, 0.75], ["Pb", 0.0, 0.394, 0.75], ["Pb", 0.606, 0.606, 0.75]]}, "notes_on_the_results": {"doubts": ["In HSE06 the program warned of a possible lower state, with a gap or unpaired spins, though true metals can get that warning too. None was searched for.", "In PBEsol, LAK and HSE06 the Hall tensor's terms change sharply with energy, which our row of energies may not resolve, so at 295 K it may be 10% off or more."]}, "run_times": ["r²SCAN relaxation of the crystal, with a search for lower electronic states, in our DFT code (16 atoms): 167 s on 32 vCPUs (AMD EPYC).", "r²SCAN Fermi sheets at 295 K, with their orbits in a magnetic field, in our DFT code, in which at least one calculation stopped for want of memory: 214 s on 16 vCPUs (AMD EPYC).", "r²SCAN Fermi sheets at 295 K, with their orbits in a magnetic field, in our DFT code (16 atoms): 57 s on 16 vCPUs (Intel Xeon).", "r²SCAN Fermi sheets at 0 K, with their orbits in a magnetic field, in our DFT code, 2 runs (16 atoms): 40 to 60 s each on 16 vCPUs (AMD EPYC).", "PBEsol Fermi sheets at 295 K, with their orbits in a magnetic field, in our DFT code, in which at least one calculation stopped for want of memory: 151 s on 16 vCPUs (AMD EPYC).", "PBEsol Fermi sheets at 295 K, with their orbits in a magnetic field, in our DFT code (16 atoms): 103 s on 16 vCPUs (AMD EPYC).", "PBEsol Fermi sheets at 0 K, with their orbits in a magnetic field, in our DFT code (16 atoms): 134 s on 16 vCPUs (Intel Xeon).", "LAK Fermi sheets at 295 K, with their orbits in a magnetic field, in our DFT code, in which at least one calculation stopped for want of memory: 159 s on 16 vCPUs (AMD EPYC).", "LAK Fermi sheets at 295 K, with their orbits in a magnetic field, in our DFT code (16 atoms): 193 s on 16 vCPUs (AMD EPYC).", "LAK Fermi sheets at 0 K, with their orbits in a magnetic field, in our DFT code (16 atoms): 166 s on 16 vCPUs (Intel Xeon).", "HSE06 Fermi sheets at 295 K, with their orbits in a magnetic field, in our DFT code, in which at least one calculation stopped for want of memory: 154 s on 16 vCPUs (AMD EPYC).", "HSE06 Fermi sheets at 295 K, with their orbits in a magnetic field, in our DFT code (16 atoms): 99 s on 16 vCPUs (AMD EPYC).", "HSE06 Fermi sheets at 0 K, with their orbits in a magnetic field, in our DFT code (16 atoms): 304 s on 16 vCPUs (AMD EPYC 9755).", "r²SCAN with spin–orbit coupling Fermi sheets at 295 K, with their orbits in a magnetic field, in our DFT code, in which at least one calculation stopped for want of memory: 411 s on 16 vCPUs (Intel Xeon).", "r²SCAN with spin–orbit coupling Fermi sheets at 295 K, with their orbits in a magnetic field, in our DFT code (16 atoms): 168 s on 16 vCPUs (AMD EPYC 9755).", "r²SCAN with spin–orbit coupling Fermi sheets at 0 K, with their orbits in a magnetic field, in our DFT code (16 atoms): 144 s on 16 vCPUs (AMD EPYC).", "r²SCAN Fermi sheets at 295 K, for the sum over their triangles, in our DFT code, 2 runs (16 atoms): 763 to 1,031 s each on 16 vCPUs (Intel Xeon).", "PBEsol Fermi sheets at 295 K, for the sum over their triangles, in our DFT code (16 atoms): 1,064 s on 16 vCPUs (Intel Xeon).", "LAK Fermi sheets at 295 K, for the sum over their triangles, in our DFT code (16 atoms): 554 s on 16 vCPUs (AMD EPYC).", "HSE06 Fermi sheets at 295 K, for the sum over their triangles, in our DFT code (16 atoms): 657 s on 16 vCPUs (AMD EPYC).", "r²SCAN with spin–orbit coupling Fermi sheets at 295 K, for the sum over their triangles, in our DFT code (16 atoms): 1,281 s on 16 vCPUs (Intel Xeon)."]}